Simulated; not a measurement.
{"formula": "CaSc2O4", "space_group": "Cmcm", "property": "point defect", "of": {"defect": "interstitial O"}, "method": {"name": "HSE06 supercell at one k-point, with the atoms held where r²SCAN left them after a search in PBEsol, and corrected for its size", "program": "VASP 6.6.1, with our DFT code for the band gap and the permittivities, and pydefect 0.10.1 for the correction"}, "notes": ["Charges from +2 to −2 were calculated, in a supercell of 98 atoms whose images lie 10.3 Å apart. There, at one mean-value k-point, away from Γ, VASP relaxed 16 defect structures with PBEsol, and then, with r²SCAN, the best at each charge that the defect held. A relaxation stops, often at its first step in the second functional, once it is predicted to gain under 4 meV more in the first or 8 meV in the second, and that gain is counted. One that runs out of steps may have up to 50 meV left. The size correction (after Kumagai and Oba) uses a static permittivity of 18 to 23 by axis.", "Each charge's spin was chosen at a k-point that splits degenerate levels, and in PBEsol unless another came close there, so a higher one may be the true one. Only its likeliest places were calculated, so a lower one may have been missed. Only the nearest neighbours are listed, so longer bonds may be left out.", "The remaining notes are on the crystal's structure and ground state.", "The gap in r²SCAN is typically 20 to 30% too narrow, by our tests."], "caution": "Some of these results are doubtful; see the notes after them.", "values": {"host_band_gap_eV": 4.49, "stable_charges": [2, 1, 0, -2], "transition_levels": [{"charges": "+2/+1", "above_valence_band_eV": 0.29, "below_conduction_band_eV": 4.19}, {"charges": "+1/0", "above_valence_band_eV": 0.46, "below_conduction_band_eV": 4.03}, {"charges": "0/-2", "above_valence_band_eV": 3.03, "below_conduction_band_eV": 1.46}]}, "structure": {"cell": {"a": 3.111, "b": 10.277, "c": 10.363}, "sites": [["Ca", "4c", 0, 0.1121, 0.25], ["Sc", "8f", 0, 0.3663, 0.0724], ["O", "4a", 0, 0, 0], ["O", "4c", 0, 0.4505, 0.25], ["O", "8f", 0, 0.2657, 0.61]], "relaxed_in": "r²SCAN", "starting_structure": "a calculated one from the Alexandria database"}, "ground_state": {"method": "r²SCAN", "program": "our DFT code", "energy_above_hull_meV_per_atom": 16, "magnetic_order": "none"}, "notes_on_the_results": {"notes": ["VASP then ran HSE06 on five of the defect's structures and on the perfect cell, with the atoms held. Those are the states that were stable in r²SCAN or might become so, and the hybrid hasn't tested any other charge. The valence-band top is the perfect cell's highest level, moved by r²SCAN's step from its k-point to the true top, and the gap of 4.5 eV is HSE06's by our DFT code.", "As the Fermi level rises through the gap, the defect's charge goes from +2 to +1, then 0, then −2. (+2/+1) lies 0.29 eV above the valence-band top and 4.19 eV below the conduction-band bottom. (+1/0) lies 0.46 eV above the valence-band top and 4.03 eV below the conduction-band bottom. (0/−2) lies 3.03 eV above the valence-band top and 1.46 eV below the conduction-band bottom. It takes more than one electron at once (negative U), and there the charge −1 lies 0.80 eV higher.", "Counting from the valence-band top, the study from r²SCAN's energies, in the same gap, has (+2/+1) at 0.03 eV; (+1/0) at 0.72 eV; (0/−2) at 2.90 eV.", "At a charge of −2, it has 2 Sc at 1.93 Å, 2 Ca at 2.22 Å and 2 O at 2.25 to 2.31 Å. At a charge of 0, it has 1 O at 1.48 Å, and one O atom has moved 0.7 Å away from it. At a charge of +1, with one unpaired electron and 83% of the atoms' spin on three O, it has 1 O at 1.42 Å. At a charge of +2, it has 2 O at 1.47 to 1.56 Å.", "At a charge of +1, HSE06 leaves a force of 1.8 eV/Å, net of any in the perfect cell, on an atom, so that state might gain up to some tenths of an eV by relaxing.", "That near the valence-band top, and at so high a charge, (+2/+1) may not lie in the gap at all, given the error of the correction for the cell's size.", "The charge +1 is stable by only 0.09 eV, which is within this method's error, so it may not be stable at all. In the study in r²SCAN, the last hole at a charge of +2 is bound hardly more deeply, if at all, than one that traps itself in the perfect crystal, which gains 0.48 eV with its self-interaction avoided. So it may belong or pass to the host, and that charge may not be stable. HSE06 often makes so wide a gap too narrow, by a few tenths of an eV or, in the widest, by over 2 eV, so levels may lie further from one edge or both than is given, and one just inside the true gap may be missed.", "The remaining notes are on the crystal's structure and ground state.", "The crystal lies 16 meV per atom above another structure of this formula, a measured one (COD 1528585) in space group Pnma."], "on_the_method": {"known_error": "This sort of defect wasn't checked systematically, but donors' levels deeper than 0.1 eV were 0.3 eV from measured ones on average, and anion vacancies' 0.5 eV."}}, "run_times": {"this_property": ["Our DFT code, r²SCAN single point (14 atoms, 80 k-points): 13 s on 4 vCPUs (AMD EPYC).", "Our DFT code, HSE06 single point (14 atoms, 48 k-points): 42 s on 16 vCPUs (AMD EPYC).", "Our DFT code, r²SCAN single point with band energies (14 atoms, 108 k-points, bands at 4 k-points): 12 s on 4 vCPUs (AMD EPYC).", "Our DFT code, r²SCAN DFPT Γ-point phonons, permittivity and Born charges with their ground state (14 atoms, 80 k-points, further k-points of its own for the field's response): 26 s on 16 vCPUs (AMD EPYC).", "pydefect, finite-size charge corrections, 19 runs: 2 to 3 s each on 4 vCPUs (AMD EPYC), summing to 45 s.", "Its runs, timed or not, include those on the perfect crystal, and the semilocal search for the defect's structures."]}}